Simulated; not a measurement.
{"pair": "Ne–Cs", "atomic_numbers": [10, 55], "series": ["Short-range repulsion between Ne and another atom", "Short-range repulsion between Cs and another atom"], "about": "The energy of two neutral atoms as they're pushed together, over that of the separate atoms in the same method. It sets how an ion scatters and slows in plasma etching, sputtering and implantation. Each value is that of the lowest electronic state found with the nuclei at rest. A real collision can be too fast to stay in that state, and can eject electrons, and in a solid the neighbours change the last few eV.", "method": "All-electron calculations in PySCF, spin-unrestricted, with scalar relativity (spin-free X2C), Gaussian nuclei, density fitting and no spin–orbit coupling. The basis is Dyall's uncontracted all-electron triple-zeta one, to which we added even-tempered diffuse functions, and d and f functions in its gaps. It has no counterpoise correction. Of the functionals, r²SCAN is the main one, and only ωB97M-V has a term for dispersion.", "search": "At each distance r²SCAN searched the spins and the numbers of filled σ, π, δ and φ orbitals, in the like double-zeta basis, with real orbitals and the symmetry C2v. It moved one electron at a time, tried the neighbouring distances' configurations and orbitals, and tried opposite spins on the two atoms. The other methods ranked up to twelve of its configurations within 2 eV of its lowest, in that basis. Its own lowest few and each of theirs were then run in the triple-zeta basis, where each method gives its lowest. They all start from r²SCAN's orbitals, so they can miss a state that it puts higher or lacks, as where Hartree–Fock would part the two spins further, or slide into another of the same symmetry. No solution's stability was tested, so one may be a saddle point, and too high. For each free atom, up to eight within 2 eV were run in every method. A d-block atom was also run from every high-spin filling of its s and d orbitals, and of their hybrids. Under about 100 eV, Hartree–Fock then made a like search of its own for the pair, and gives the lower of its two results. MP2 and CCSD(T) weren't run on that search's states.", "correlated_methods": "CCSD(T) is unrestricted MP2 in the triple-zeta basis, plus the difference between CCSD(T) and MP2 in the double-zeta one, without its highest empty orbitals. For the pair it's the lowest over the configurations that are lowest in r²SCAN, ωB97M-V or MP2. A run with an amplitude over 0.6 has broken down, and isn't counted, for the pair or for an atom. CCSD(T) also needs the same Hartree–Fock determinant in both bases. So under 100 eV it isn't given where a jump in the difference between their MP2 correlation energies suggests otherwise, as at about 0.2% of points. MP2 and CCSD(T) correlate the outer 35 of the 65 electrons, and are given only at distances where a gap still lies between those and the rest. In MP2 tests of four heavy pairs that freeze shallow shells, that raised the repulsion by up to 4% at 20 to 110 eV, and by up to 16% at a few eV.", "formulas": "ZBL, Kr–C and Molière aren't calculations of this pair. They're the general screened Coulomb formulas that simulators of sputtering and implantation use, with the last two on Firsov's screening length, as in SDTrimSP's manual (Mutzke et al., report IPP 2019-02).", "numerical_checks": "A sample of 89 pairs was searched again, about twice as widely. Atoms with open d shells are the hardest to search, and there is one such atom in 39 of those pairs, and two in 14. Of the sample's 1845 distances, the second search was over 0.05 eV lower at 5 (at worst by 0.08 eV, for Mg–La at 2.2 Å, or 4% of its energy of 2.11 eV), and the first at 4 (at worst by 0.12 eV, for Br–Zr at 2 Å, or 7.1% of its energy of -1.67 eV). At 24 test geometries of 12 pairs, a much finer grid, exact integrals on the same density, and dropping fewer nearly dependent functions each moved r²SCAN's repulsion by at most 0.004 eV, and at most 0.7%.", "lab_check": "This sort of pair hasn't been checked against measurements, which we have only for pairs of noble gases. Pairs of noble gases missed our check against 26 curves of 14 pairs, which were fitted to the scattering of fast beams between 1954 and 1974, and mostly come from one review (Leonas, Sov. Phys. Usp. 15, 266 (1973)). At the middles of those curves, from 0.4 to 78 eV, r²SCAN's closest approach is off by a mean 5.4% (the mark was 5%, the signed mean is +3.7% and the worst 13%), CCSD(T)'s by 5.4% and the ZBL formula's by 9.7%. In its changes between pairs, of a mean 0.61 Å, r²SCAN is off by 21% (the mark was a third), with the right sign in 219 of the 222 over 0.1 Å.", "doubts": ["Some of these results are doubtful; see the notes after them."], "free_atoms_in_r²SCAN": {"Ne": {"spin": 0, "highest_filled_level_eV": -13.97}, "Cs": {"spin": 1, "highest_filled_level_eV": -2.32}}, "energies_eV": [{"distance_Å": 0.2, "r²SCAN": 9724.2, "LDA": 9706.6, "PBE0": 9721.5, "ωB97M-V": 9725.3, "Hartree–Fock": 9739.1, "MP2": 9731.1, "CCSD(T)": 9732.5, "ZBL": 9886.4, "Kr–C": 9587.7, "Molière": 9321.9}, {"distance_Å": 0.25, "r²SCAN": 5993.0, "LDA": 5977.6, "PBE0": 5991.2, "ωB97M-V": 5994.3, "Hartree–Fock": 6007.4, "MP2": 5998.3, "CCSD(T)": 6000.1, "ZBL": 6104.0, "Kr–C": 5955.3, "Molière": 5922.6}, {"distance_Å": 0.3, "r²SCAN": 3981.2, "LDA": 3967.8, "PBE0": 3979.9, "ωB97M-V": 3982.8, "Hartree–Fock": 3994.4, "MP2": 3986.4, "CCSD(T)": 3987.5, "ZBL": 3988.4, "Kr–C": 3914.8, "Molière": 4019.2}, {"distance_Å": 0.35, "r²SCAN": 2777.2, "LDA": 2765.1, "PBE0": 2776.4, "ωB97M-V": 2779.2, "Hartree–Fock": 2789.6, "MP2": 2782.8, "CCSD(T)": 2783.9, "ZBL": 2717.9, "Kr–C": 2678.9, "Molière": 2855.0}, {"distance_Å": 0.4, "r²SCAN": 1975.0, "LDA": 1964.9, "PBE0": 1974.1, "ωB97M-V": 1976.9, "Hartree–Fock": 1986.0, "MP2": 1980.2, "CCSD(T)": 1980.6, "ZBL": 1914.0, "Kr–C": 1890.1, "Molière": 2095.0}, {"distance_Å": 0.45, "r²SCAN": 1428.8, "LDA": 1420.0, "PBE0": 1428.1, "ωB97M-V": 1430.5, "Hartree–Fock": 1438.4, "MP2": 1433.5, "CCSD(T)": 1434.0, "ZBL": 1384.0, "Kr–C": 1366.5, "Molière": 1573.9}, {"distance_Å": 0.5, "r²SCAN": 1057.7, "LDA": 1050.3, "PBE0": 1057.2, "ωB97M-V": 1059.2, "Hartree–Fock": 1066.1, "MP2": 1061.8, "CCSD(T)": 1062.0, "ZBL": 1022.8, "Kr–C": 1008.1, "Molière": 1203.3}, {"distance_Å": 0.6, "r²SCAN": 621.5, "LDA": 614.9, "PBE0": 621.0, "ωB97M-V": 622.5, "Hartree–Fock": 628.9, "MP2": 624.5, "CCSD(T)": 624.6, "ZBL": 588.0, "Kr–C": 576.2, "Molière": 729.8}, {"distance_Å": 0.7, "r²SCAN": 388.1, "LDA": 382.9, "PBE0": 387.6, "ωB97M-V": 388.7, "Hartree–Fock": 394.7, "MP2": 390.1, "CCSD(T)": 390.5, "ZBL": 356.1, "Kr–C": 346.6, "Molière": 457.8}, {"distance_Å": 0.8, "r²SCAN": 241.3, "LDA": 237.4, "PBE0": 241.1, "ωB97M-V": 242.0, "Hartree–Fock": 246.8, "MP2": 242.8, "CCSD(T)": 243.2, "ZBL": 224.2, "Kr–C": 216.8, "Molière": 293.8}, {"distance_Å": 0.9, "r²SCAN": 149.8, "LDA": 146.9, "PBE0": 149.6, "ωB97M-V": 150.3, "Hartree–Fock": 153.3, "MP2": 150.8, "CCSD(T)": 150.9, "ZBL": 145.4, "Kr–C": 139.7, "Molière": 191.7}, {"distance_Å": 1.0, "r²SCAN": 95.0, "LDA": 92.79, "PBE0": 94.85, "ωB97M-V": 95.36, "Hartree–Fock": 97.36, "MP2": 95.66, "CCSD(T)": 95.72, "ZBL": 96.58, "Kr–C": 92.04, "Molière": 126.7}, {"distance_Å": 1.1, "r²SCAN": 62.25, "LDA": 60.5, "PBE0": 62.15, "ωB97M-V": 62.53, "Hartree–Fock": 64.02, "MP2": 62.78, "CCSD(T)": 62.77, "ZBL": 65.49, "Kr–C": 61.73, "Molière": 84.58}, {"distance_Å": 1.2, "r²SCAN": 42.29, "LDA": 40.83, "PBE0": 42.21, "ωB97M-V": 42.5, "Hartree–Fock": 43.73, "MP2": 42.74, "CCSD(T)": 42.71, "ZBL": 45.21, "Kr–C": 41.98, "Molière": 56.95}, {"distance_Å": 1.3, "r²SCAN": 29.65, "LDA": 28.4, "PBE0": 29.59, "ωB97M-V": 29.81, "Hartree–Fock": 30.9, "MP2": 30.04, "CCSD(T)": 30.01, "ZBL": 31.71, "Kr–C": 28.85, "Molière": 38.61}, {"distance_Å": 1.4, "r²SCAN": 21.23, "LDA": 20.12, "PBE0": 21.17, "ωB97M-V": 21.35, "Hartree–Fock": 22.35, "MP2": 21.55, "CCSD(T)": 21.54, "ZBL": 22.57, "Kr–C": 20.0, "Molière": 26.33}, {"distance_Å": 1.5, "r²SCAN": 15.34, "LDA": 14.35, "PBE0": 15.28, "ωB97M-V": 15.43, "Hartree–Fock": 16.35, "MP2": 15.59, "CCSD(T)": 15.6, "ZBL": 16.28, "Kr–C": 13.97, "Molière": 18.05}, {"distance_Å": 1.6, "r²SCAN": 11.08, "LDA": 10.19, "PBE0": 11.02, "ωB97M-V": 11.14, "Hartree–Fock": 11.96, "MP2": 11.26, "CCSD(T)": 11.29, "ZBL": 11.89, "Kr–C": 9.808, "Molière": 12.43}, {"distance_Å": 1.8, "r²SCAN": 5.662, "LDA": 4.99, "PBE0": 5.622, "ωB97M-V": 5.692, "Hartree–Fock": 6.295, "MP2": 5.759, "CCSD(T)": 5.793, "ZBL": 6.564, "Kr–C": 4.904, "Molière": 5.961}, {"distance_Å": 2.0, "r²SCAN": 2.796, "LDA": 2.322, "PBE0": 2.786, "ωB97M-V": 2.813, "Hartree–Fock": 3.232, "MP2": 2.867, "CCSD(T)": 2.888, "ZBL": 3.765, "Kr–C": 2.487, "Molière": 2.894}, {"distance_Å": 2.2, "r²SCAN": 1.34, "LDA": 1.019, "PBE0": 1.352, "ωB97M-V": 1.351, "Hartree–Fock": 1.639, "MP2": 1.403, "CCSD(T)": 1.413, "ZBL": 2.23, "Kr–C": 1.275, "Molière": 1.419}, {"distance_Å": 2.4, "r²SCAN": 0.627, "LDA": 0.413, "PBE0": 0.651, "ωB97M-V": 0.636, "Hartree–Fock": 0.837, "MP2": 0.687, "CCSD(T)": 0.69, "ZBL": 1.355, "Kr–C": 0.66, "Molière": 0.702}, {"distance_Å": 2.6, "r²SCAN": 0.291, "LDA": 0.147, "PBE0": 0.317, "ωB97M-V": 0.298, "Hartree–Fock": 0.443, "MP2": 0.346, "CCSD(T)": 0.345, "ZBL": 0.84, "Kr–C": 0.344, "Molière": 0.35}, {"distance_Å": 2.8, "r²SCAN": 0.137, "LDA": 0.037, "PBE0": 0.16, "ωB97M-V": 0.142, "Hartree–Fock": 0.25, "MP2": 0.186, "CCSD(T)": 0.183, "ZBL": 0.529, "Kr–C": 0.18, "Molière": 0.175}, {"distance_Å": 3.0, "r²SCAN": 0.068, "LDA": -0.005, "PBE0": 0.085, "ωB97M-V": 0.073, "Hartree–Fock": 0.156, "MP2": 0.11, "CCSD(T)": 0.107, "ZBL": 0.338, "Kr–C": 0.095, "Molière": 0.088}, {"distance_Å": 3.25, "r²SCAN": 0.033, "LDA": -0.021, "PBE0": 0.043, "ωB97M-V": 0.037, "Hartree–Fock": 0.099, "MP2": 0.066, "CCSD(T)": 0.064, "ZBL": 0.195, "Kr–C": 0.043, "Molière": 0.038}], "closest_approach": {"about": "The turning point of a head-on collision with that energy in the centre-of-mass frame, by interpolating each method's energies.", "values": [{"energy_eV": 1, "distance_Å": {"r²SCAN": 2.278, "LDA": 2.204, "PBE0": 2.283, "ωB97M-V": 2.28, "Hartree–Fock": 2.346, "MP2": 2.294, "CCSD(T)": 2.296, "ZBL": 2.526, "Kr–C": 2.273, "Molière": 2.299}, "formulas'_errors_in_%_of_r²SCAN's_distance": {"ZBL": 10.9, "Kr–C": -0.2, "Molière": 0.9}, "of_the_methods_but_Hartree–Fock": {"spread_in_%_of_r²SCAN's_distance": 4.0, "against_ZBL": "all stop the atoms closer together"}}, {"energy_eV": 3, "distance_Å": {"r²SCAN": 1.98, "LDA": 1.934, "PBE0": 1.979, "ωB97M-V": 1.982, "Hartree–Fock": 2.022, "MP2": 1.987, "CCSD(T)": 1.989, "ZBL": 2.085, "Kr–C": 1.944, "Molière": 1.99}, "formulas'_errors_in_%_of_r²SCAN's_distance": {"ZBL": 5.3, "Kr–C": -1.8, "Molière": 0.5}, "of_the_methods_but_Hartree–Fock": {"spread_in_%_of_r²SCAN's_distance": 2.8, "against_ZBL": "all stop the atoms closer together"}}, {"energy_eV": 10, "distance_Å": {"r²SCAN": 1.631, "LDA": 1.605, "PBE0": 1.629, "ωB97M-V": 1.633, "Hartree–Fock": 1.656, "MP2": 1.636, "CCSD(T)": 1.637, "ZBL": 1.657, "Kr–C": 1.594, "Molière": 1.659}, "formulas'_errors_in_%_of_r²SCAN's_distance": {"ZBL": 1.6, "Kr–C": -2.2, "Molière": 1.7}, "of_the_methods_but_Hartree–Fock": {"spread_in_%_of_r²SCAN's_distance": 1.9, "against_ZBL": "all stop the atoms closer together"}}, {"energy_eV": 30, "distance_Å": {"r²SCAN": 1.297, "LDA": 1.284, "PBE0": 1.296, "ωB97M-V": 1.298, "Hartree–Fock": 1.309, "MP2": 1.3, "CCSD(T)": 1.3, "ZBL": 1.316, "Kr–C": 1.289, "Molière": 1.366}, "formulas'_errors_in_%_of_r²SCAN's_distance": {"ZBL": 1.5, "Kr–C": -0.5, "Molière": 5.3}, "of_the_methods_but_Hartree–Fock": {"spread_in_%_of_r²SCAN's_distance": 1.2, "against_ZBL": "all stop the atoms closer together"}}, {"energy_eV": 100, "distance_Å": {"r²SCAN": 0.988, "LDA": 0.983, "PBE0": 0.988, "ωB97M-V": 0.989, "Hartree–Fock": 0.994, "MP2": 0.99, "CCSD(T)": 0.99, "ZBL": 0.991, "Kr–C": 0.98, "Molière": 1.058}, "formulas'_errors_in_%_of_r²SCAN's_distance": {"ZBL": 0.3, "Kr–C": -0.9, "Molière": 7.1}, "of_the_methods_but_Hartree–Fock": {"spread_in_%_of_r²SCAN's_distance": 0.7, "against_ZBL": "all stop the atoms closer together"}}, {"energy_eV": 300, "distance_Å": {"r²SCAN": 0.754, "LDA": 0.751, "PBE0": 0.754, "ωB97M-V": 0.755, "Hartree–Fock": 0.759, "MP2": 0.755, "CCSD(T)": 0.756, "ZBL": 0.736, "Kr–C": 0.73, "Molière": 0.795}, "formulas'_errors_in_%_of_r²SCAN's_distance": {"ZBL": -2.4, "Kr–C": -3.2, "Molière": 5.4}, "of_the_methods_but_Hartree–Fock": {"spread_in_%_of_r²SCAN's_distance": 0.6, "against_ZBL": "all stop the atoms farther apart"}}, {"energy_eV": 1000, "distance_Å": {"r²SCAN": 0.51, "LDA": 0.509, "PBE0": 0.51, "ωB97M-V": 0.51, "Hartree–Fock": 0.511, "MP2": 0.511, "CCSD(T)": 0.511, "ZBL": 0.504, "Kr–C": 0.501, "Molière": 0.536}, "formulas'_errors_in_%_of_r²SCAN's_distance": {"ZBL": -1.2, "Kr–C": -1.7, "Molière": 5.1}, "of_the_methods_but_Hartree–Fock": {"spread_in_%_of_r²SCAN's_distance": 0.4, "against_ZBL": "all stop the atoms farther apart"}}, {"energy_eV": 3000, "distance_Å": {"r²SCAN": 0.339, "LDA": 0.3384, "PBE0": 0.3389, "ωB97M-V": 0.3391, "Hartree–Fock": 0.3396, "MP2": 0.3392, "CCSD(T)": 0.3393, "ZBL": 0.3367, "Kr–C": 0.3346, "Molière": 0.3424}, "formulas'_errors_in_%_of_r²SCAN's_distance": {"ZBL": -0.7, "Kr–C": -1.3, "Molière": 1.0}, "of_the_methods_but_Hartree–Fock": {"spread_in_%_of_r²SCAN's_distance": 0.3, "against_ZBL": "all stop the atoms farther apart"}}]}, "momentum_transfer_cross_section": {"about": "The classical scattering integral of 1 − cos θ over the impact area, at that energy in the centre-of-mass frame, by our own quadrature. A calculated curve counts only where it's positive, so the pair's attraction is left out. The nuclear stopping is the energy that the moving atom loses to one at rest, integrated over the impact area, and so is that area times half its loss in a head-on collision. It's for the elements' mean masses, and leaves out electronic stopping.", "values": [{"energy_eV": 100, "area_Å²": {"r²SCAN": 3.62, "LDA": 3.57, "PBE0": 3.61, "ωB97M-V": 3.62, "Hartree–Fock": 3.66, "MP2": 3.63, "CCSD(T)": 3.63, "ZBL": 3.68, "Kr–C": 3.59, "Molière": 4.14}, "formulas'_errors_in_%_of_r²SCAN's_area": {"ZBL": 1.8, "Kr–C": -0.7, "Molière": 14.4}, "nuclear_stopping": {"Ne on Cs": {"energy_in_the_laboratory_eV": 115, "eV_Å²": {"r²SCAN": 95.3, "ZBL": 97.1}}, "Cs on Ne": {"energy_in_the_laboratory_eV": 759, "eV_Å²": {"r²SCAN": 628.0, "ZBL": 639.0}}}}, {"energy_eV": 300, "area_Å²": {"r²SCAN": 2.16, "LDA": 2.14, "PBE0": 2.16, "ωB97M-V": 2.16, "Hartree–Fock": 2.18, "MP2": 2.16, "CCSD(T)": 2.17, "ZBL": 2.1, "Kr–C": 2.06, "Molière": 2.44}, "formulas'_errors_in_%_of_r²SCAN's_area": {"ZBL": -2.6, "Kr–C": -4.3, "Molière": 13.2}, "nuclear_stopping": {"Ne on Cs": {"energy_in_the_laboratory_eV": 346, "eV_Å²": {"r²SCAN": 171.0, "ZBL": 166.0}}, "Cs on Ne": {"energy_in_the_laboratory_eV": 2276, "eV_Å²": {"r²SCAN": 1120.0, "ZBL": 1090.0}}}}, {"energy_eV": 1000, "area_Å²": {"r²SCAN": 1.07, "LDA": 1.06, "PBE0": 1.07, "ωB97M-V": 1.07, "Hartree–Fock": 1.08, "MP2": 1.07, "CCSD(T)": 1.08, "ZBL": 1.03, "Kr–C": 1.02, "Molière": 1.19}, "formulas'_errors_in_%_of_r²SCAN's_area": {"ZBL": -3.8, "Kr–C": -4.9, "Molière": 11.3}, "nuclear_stopping": {"Ne on Cs": {"energy_in_the_laboratory_eV": 1152, "eV_Å²": {"r²SCAN": 283.0, "ZBL": 272.0}}, "Cs on Ne": {"energy_in_the_laboratory_eV": 7586, "eV_Å²": {"r²SCAN": 1860.0, "ZBL": 1790.0}}}}, {"energy_eV": 3000, "area_Å²": {"r²SCAN": 0.497, "LDA": 0.495, "PBE0": 0.497, "ωB97M-V": 0.497, "Hartree–Fock": 0.499, "MP2": 0.498, "CCSD(T)": 0.498, "ZBL": 0.485, "Kr–C": 0.481, "Molière": 0.528}, "formulas'_errors_in_%_of_r²SCAN's_area": {"ZBL": -2.4, "Kr–C": -3.3, "Molière": 6.2}, "nuclear_stopping": {"Ne on Cs": {"energy_in_the_laboratory_eV": 3456, "eV_Å²": {"r²SCAN": 393.0, "ZBL": 384.0}}, "Cs on Ne": {"energy_in_the_laboratory_eV": 22758, "eV_Å²": {"r²SCAN": 2590.0, "ZBL": 2530.0}}}}]}, "electronic_states": {"about": "In r²SCAN. The screening is the energy as a share of the bare nuclei's repulsion. The spin is the excess of electrons with one spin over those with the other, or 2S. Where S² is well over S(S + 1), the determinant mixes several spin states, and its spin needn't be the true ground state's. Other methods' spins are given where their lowest configuration's differs. A dipole is positive if the second atom's end is. The next configuration's energy is over the lowest's, and is given only where one that was run lies within 1 eV. It has to differ in its numbers of σ, π, δ or φ electrons, or of doubly filled orbitals.", "values": [{"distance_Å": 0.2, "screening": 0.246, "electrons": "25 σ, 28 π, 12 δ", "spin": 1, "S²": 0.75, "highest_filled_level_eV": -2.9, "dipole_D": 3.34, "starts_tried": 12}, {"distance_Å": 0.25, "screening": 0.189, "electrons": "25 σ, 28 π, 12 δ", "spin": 1, "S²": 0.75, "highest_filled_level_eV": -3.54, "dipole_D": 1.92, "starts_tried": 18}, {"distance_Å": 0.3, "screening": 0.151, "electrons": "26 σ, 28 π, 11 δ", "spin": 1, "S²": 0.75, "highest_filled_level_eV": -3.61, "dipole_D": 2.16, "starts_tried": 16}, {"distance_Å": 0.35, "screening": 0.123, "electrons": "26 σ, 28 π, 11 δ", "spin": 1, "S²": 0.75, "highest_filled_level_eV": -0.59, "dipole_D": 0.87, "spin_in_other_methods": {"Hartree–Fock": 3}, "starts_tried": 20}, {"distance_Å": 0.4, "screening": 0.0998, "electrons": "26 σ, 29 π, 10 δ", "spin": 3, "S²": 3.75, "highest_filled_level_eV": -1.87, "dipole_D": -1.4, "next_configuration_eV": 0.22, "starts_tried": 19}, {"distance_Å": 0.45, "screening": 0.0812, "electrons": "26 σ, 29 π, 10 δ", "spin": 3, "S²": 3.76, "highest_filled_level_eV": -2.04, "dipole_D": -0.94, "next_configuration_eV": 0.71, "starts_tried": 28}, {"distance_Å": 0.5, "screening": 0.0668, "electrons": "27 σ, 29 π, 9 δ", "spin": 3, "S²": 3.77, "highest_filled_level_eV": -2.98, "dipole_D": -0.08, "next_configuration_eV": 0.86, "starts_tried": 24}, {"distance_Å": 0.6, "screening": 0.0471, "electrons": "28 σ, 29 π, 8 δ", "spin": 1, "S²": 0.99, "highest_filled_level_eV": -3.16, "dipole_D": 1.82, "spin_in_other_methods": {"Hartree–Fock": 3}, "next_configuration_eV": 0.01, "starts_tried": 15}, {"distance_Å": 0.7, "screening": 0.0343, "electrons": "29 σ, 28 π, 8 δ", "spin": 1, "S²": 0.75, "highest_filled_level_eV": -2.79, "dipole_D": 4.59, "next_configuration_eV": 0.81, "starts_tried": 17}, {"distance_Å": 0.8, "screening": 0.0244, "electrons": "29 σ, 28 π, 8 δ", "spin": 1, "S²": 0.75, "highest_filled_level_eV": -2.25, "dipole_D": 3.46, "next_configuration_eV": 0.66, "starts_tried": 9}, {"distance_Å": 0.9, "screening": 0.017, "electrons": "29 σ, 28 π, 8 δ", "spin": 1, "S²": 0.75, "highest_filled_level_eV": -2.32, "dipole_D": 3.11, "next_configuration_eV": 0.75, "starts_tried": 8}, {"distance_Å": 1.0, "screening": 0.012, "electrons": "29 σ, 28 π, 8 δ", "spin": 1, "S²": 0.75, "highest_filled_level_eV": -2.32, "dipole_D": 2.8, "next_configuration_eV": 0.78, "starts_tried": 8}, {"distance_Å": 1.1, "screening": 0.00865, "electrons": "29 σ, 28 π, 8 δ", "spin": 1, "S²": 0.75, "highest_filled_level_eV": -2.31, "dipole_D": 2.34, "next_configuration_eV": 0.81, "starts_tried": 8}, {"distance_Å": 1.2, "screening": 0.00641, "electrons": "29 σ, 28 π, 8 δ", "spin": 1, "S²": 0.75, "highest_filled_level_eV": -2.31, "dipole_D": 1.84, "next_configuration_eV": 0.87, "starts_tried": 8}, {"distance_Å": 1.3, "screening": 0.00487, "electrons": "29 σ, 28 π, 8 δ", "spin": 1, "S²": 0.75, "highest_filled_level_eV": -2.31, "dipole_D": 1.37, "next_configuration_eV": 0.93, "starts_tried": 8}, {"distance_Å": 1.4, "screening": 0.00375, "electrons": "29 σ, 28 π, 8 δ", "spin": 1, "S²": 0.75, "highest_filled_level_eV": -2.3, "dipole_D": 1.01, "next_configuration_eV": 0.98, "starts_tried": 8}, {"distance_Å": 1.5, "screening": 0.00291, "electrons": "29 σ, 28 π, 8 δ", "spin": 1, "S²": 0.75, "highest_filled_level_eV": -2.28, "dipole_D": 0.7, "starts_tried": 8}, {"distance_Å": 1.6, "screening": 0.00224, "electrons": "29 σ, 28 π, 8 δ", "spin": 1, "S²": 0.75, "highest_filled_level_eV": -2.26, "dipole_D": 0.41, "starts_tried": 8}, {"distance_Å": 1.8, "screening": 0.00129, "electrons": "29 σ, 28 π, 8 δ", "spin": 1, "S²": 0.75, "highest_filled_level_eV": -2.22, "dipole_D": -0.01, "starts_tried": 8}, {"distance_Å": 2.0, "screening": 0.000706, "electrons": "29 σ, 28 π, 8 δ", "spin": 1, "S²": 0.75, "highest_filled_level_eV": -2.21, "dipole_D": -0.33, "starts_tried": 8}, {"distance_Å": 2.2, "screening": 0.000372, "electrons": "29 σ, 28 π, 8 δ", "spin": 1, "S²": 0.75, "highest_filled_level_eV": -2.21, "dipole_D": -0.63, "starts_tried": 8}, {"distance_Å": 2.4, "screening": 0.00019, "electrons": "29 σ, 28 π, 8 δ", "spin": 1, "S²": 0.75, "highest_filled_level_eV": -2.21, "dipole_D": -0.85, "starts_tried": 8}, {"distance_Å": 2.6, "screening": 9.54e-05, "electrons": "29 σ, 28 π, 8 δ", "spin": 1, "S²": 0.75, "highest_filled_level_eV": -2.22, "dipole_D": -0.99, "starts_tried": 8}, {"distance_Å": 2.8, "screening": 4.83e-05, "electrons": "29 σ, 28 π, 8 δ", "spin": 1, "S²": 0.75, "highest_filled_level_eV": -2.23, "dipole_D": -1.06, "starts_tried": 8}, {"distance_Å": 3.0, "screening": 2.58e-05, "electrons": "29 σ, 28 π, 8 δ", "spin": 1, "S²": 0.75, "highest_filled_level_eV": -2.24, "dipole_D": -1.05, "starts_tried": 8}, {"distance_Å": 3.25, "screening": 1.36e-05, "electrons": "29 σ, 28 π, 8 δ", "spin": 1, "S²": 0.75, "highest_filled_level_eV": -2.26, "dipole_D": -0.98, "starts_tried": 8}]}, "convergence_with_the_basis": [{"distance_Å": 0.35, "r²SCAN_eV": {"double_zeta": 2815.9, "triple_zeta": 2777.2, "quadruple_zeta": 2770.3}, "triple_over_quadruple_in_%": 0.3}, {"distance_Å": 0.8, "r²SCAN_eV": {"double_zeta": 244.5, "triple_zeta": 241.3, "quadruple_zeta": 240.9}, "triple_over_quadruple_in_%": 0.2}, {"distance_Å": 1.3, "r²SCAN_eV": {"double_zeta": 30.17, "triple_zeta": 29.65, "quadruple_zeta": 29.55}, "triple_over_quadruple_in_%": 0.3}, {"distance_Å": 2.0, "r²SCAN_eV": {"double_zeta": 2.823, "triple_zeta": 2.796, "quadruple_zeta": 2.785}, "triple_over_quadruple_in_%": 0.4}], "against_VASP": {"about": "How close VASP's PAW files can come. These are other runs than those above: r²SCAN without spin and with Fermi smearing of 0.3 eV, for the pair and its atoms, so that both codes treat spin and occupations alike. The values are free energies. VASP had its PBE-made files, a cubic box of 11 Å and the stated cutoff. Its error is against PySCF with all electrons, and includes those of its frozen cores, its overlapping spheres, its cutoff and its box, and that of PySCF's basis. The box's reached 3.5% in tests with Cs, at 3 eV. VASP's error is given as a percentage only where the all-electron repulsion is over 3 eV. A null is a run that didn't converge or finish, as VASP's may not where its spheres overlap far.", "values": [{"distance_Å": 0.8, "all_electrons_eV": 241.3, "VASP_eV": {"Ne and Cs_sv at 400 eV": 274.8, "Ne_GW and Cs_sv_GW at 900 eV": 251.4}, "error_in_%": {"Ne and Cs_sv at 400 eV": 13.9, "Ne_GW and Cs_sv_GW at 900 eV": 4.2}}, {"distance_Å": 0.9, "all_electrons_eV": 149.8, "VASP_eV": {"Ne and Cs_sv at 400 eV": 178.4, "Ne_GW and Cs_sv_GW at 900 eV": 170.1}, "error_in_%": {"Ne and Cs_sv at 400 eV": 19.1, "Ne_GW and Cs_sv_GW at 900 eV": 13.6}}, {"distance_Å": 1.0, "all_electrons_eV": 95.0, "VASP_eV": {"Ne and Cs_sv at 400 eV": 115.4, "Ne_GW and Cs_sv_GW at 900 eV": 115.9}, "error_in_%": {"Ne and Cs_sv at 400 eV": 21.5, "Ne_GW and Cs_sv_GW at 900 eV": 22.0}}, {"distance_Å": 1.1, "all_electrons_eV": 62.24, "VASP_eV": {"Ne and Cs_sv at 400 eV": 75.15, "Ne_GW and Cs_sv_GW at 900 eV": 80.11}, "error_in_%": {"Ne and Cs_sv at 400 eV": 20.7, "Ne_GW and Cs_sv_GW at 900 eV": 28.7}}, {"distance_Å": 1.2, "all_electrons_eV": 42.26, "VASP_eV": {"Ne and Cs_sv at 400 eV": 49.76, "Ne_GW and Cs_sv_GW at 900 eV": 55.9}, "error_in_%": {"Ne and Cs_sv at 400 eV": 17.7, "Ne_GW and Cs_sv_GW at 900 eV": 32.3}}, {"distance_Å": 1.3, "all_electrons_eV": 29.62, "VASP_eV": {"Ne and Cs_sv at 400 eV": 33.72, "Ne_GW and Cs_sv_GW at 900 eV": 38.46}, "error_in_%": {"Ne and Cs_sv at 400 eV": 13.9, "Ne_GW and Cs_sv_GW at 900 eV": 29.8}}, {"distance_Å": 1.4, "all_electrons_eV": 21.2, "VASP_eV": {"Ne and Cs_sv at 400 eV": 23.37, "Ne_GW and Cs_sv_GW at 900 eV": 25.66}, "error_in_%": {"Ne and Cs_sv at 400 eV": 10.2, "Ne_GW and Cs_sv_GW at 900 eV": 21.0}}, {"distance_Å": 1.5, "all_electrons_eV": 15.31, "VASP_eV": {"Ne and Cs_sv at 400 eV": 16.45, "Ne_GW and Cs_sv_GW at 900 eV": 16.91}, "error_in_%": {"Ne and Cs_sv at 400 eV": 7.4, "Ne_GW and Cs_sv_GW at 900 eV": 10.4}}, {"distance_Å": 1.6, "all_electrons_eV": 11.05, "VASP_eV": {"Ne and Cs_sv at 400 eV": 11.65, "Ne_GW and Cs_sv_GW at 900 eV": 11.41}, "error_in_%": {"Ne and Cs_sv at 400 eV": 5.5, "Ne_GW and Cs_sv_GW at 900 eV": 3.3}}, {"distance_Å": 1.8, "all_electrons_eV": 5.636, "VASP_eV": {"Ne and Cs_sv at 400 eV": 5.805, "Ne_GW and Cs_sv_GW at 900 eV": 5.699}, "error_in_%": {"Ne and Cs_sv at 400 eV": 3.0, "Ne_GW and Cs_sv_GW at 900 eV": 1.1}}, {"distance_Å": 2.0, "all_electrons_eV": 2.773, "VASP_eV": {"Ne and Cs_sv at 400 eV": 2.819, "Ne_GW and Cs_sv_GW at 900 eV": 2.813}}]}, "notes_on_the_results": {"doubts": ["At 0.35 Å the outermost electron's level is bound by under 1 eV, if at all, so the basis may hold it too tightly."]}, "run_times": ["a free atom's levels in PySCF, in r²SCAN and then Hartree–Fock, to choose its frozen core, 2 runs (1 atoms): 2 to 6 s each on 16 vCPUs (AMD EPYC).", "all-electron runs of a free atom in PySCF: a search of its configurations in r²SCAN, and then LDA, PBE0, ωB97M-V, Hartree–Fock, MP2 and CCSD(T), 2 runs (1 atoms): 15 to 73 s each on 16 vCPUs (AMD EPYC).", "all-electron runs of the pair at each distance in PySCF: a search of its configurations in r²SCAN, and then LDA, PBE0, ωB97M-V, Hartree–Fock, MP2 and CCSD(T) (2 atoms): 2,995 s on 32 vCPUs (AMD EPYC).", "a search of the pair's configurations, in all-electron Hartree–Fock in PySCF (2 atoms): 318 s on 16 vCPUs (AMD EPYC).", "all-electron r²SCAN single points without spin in PySCF, of the pair and its atoms (2 atoms): 60 s on 16 vCPUs (AMD EPYC)."]}